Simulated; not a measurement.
{"formula": "La5Cu5O13", "space_group": "P4/m", "property": "magnetic moments under pressure", "method": {"name": "r²SCAN, from cells of slightly less and more volume with the shape and atoms relaxed, at 0 K", "program": "dft", "known_error": "In our tests of r²SCAN on three strongly magnetic metals, the net moment's fall with pressure was within 12% of the measured one in two of them, but three times too small in YFe₂, and in 29 crystals whose d ln m/d ln V was 1 or more, another meta-GGA found no magnetic order in half, and typically differed by a factor of two in the rest."}, "notes": ["The remaining notes are on the crystal's structure and ground state.", "Without a U, r²SCAN can turn an insulating oxide or halide with moments into a metal.", "r²SCAN can give a metal moments that are too large, or that the real one lacks, and can choose the wrong order."], "structure": {"cell": {"a": 8.507, "c": 3.868}, "sites": [["La", "1a", 0, 0, 0], ["La", "4j", 0.2219, 0.3661, 0], ["Cu", "1d", 0.5, 0.5, 0.5], ["Cu", "4k", 0.0793, 0.6692, 0.5], ["O", "1c", 0.5, 0.5, 0], ["O", "4j", 0.0778, 0.6733, 0], ["O", "4k", 0.1055, 0.2085, 0.5], ["O", "4k", 0.2674, 0.5493, 0.5]], "relaxed_in": "r²SCAN", "starting_structure": "a calculated one from the Materials Project"}, "values": {"log_moment_slope_with_log_volume": 0.13, "hydrostatic_bulk_modulus_GPa": 159}, "ground_state": {"method": "r²SCAN", "program": "dft", "energy_above_hull_meV_per_atom": 18, "magnetic_order": "antiferromagnetic"}, "notes_on_the_results": {"notes": ["With 2% less and more volume (steps of 0.02 in ln V), and the shape and atoms relaxed, in the same magnetic order, the pressure changes by +3.33 and −3.04 GPa, which is a bulk modulus of 159 GPa. Each 1% of volume changes a by 0.37% and c by 0.25%.", "The integral of the spin density's size, which is 0.13 μB per atom, changes by −0.45% when squeezed and by +0.07% when stretched, so d ln m/d ln V is 0.13.", "The remaining notes are on the crystal's structure and ground state.", "The crystal's relaxation began in space group P2/m with 23 atoms in the primitive cell, and ended within 0.03 Å of the higher symmetry of space group P4/m."]}, "run_times": {"this_property": ["r²SCAN relaxation in a fixed cell, 7 runs (46 atoms, 160 k-points, spin-polarised): from 2.6 min (4 steps) to 4.5 min (5 steps) on 16 vCPUs (AMD EPYC), summing to 25 min."]}}